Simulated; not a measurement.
{"formula": "ZnPo", "space_group": "F-43m", "property": "lattice thermal conductivity", "of": {"temperature_K": 300}, "method": {"name": "the phonons' Boltzmann equation with three-phonon, four-phonon and isotope scattering, and wave-like tunnelling between branches, on forces from r²SCAN+rVV10", "program": "The DFT code, phono3py 4.13 and FourPhonon 1.3, with our own scripts for the force constants", "known_error": "In our test of r²SCAN near 300 K on 44 crystals that are bonded in three dimensions, it lay typically 13% above single crystals' measured values and 50% above polycrystals', and one in ten was off by a factor of 2."}, "notes": ["The conductivity is a mean over directions, for the perfect lattice as it is at 0 K, whether or not that survives to this temperature.", "The force constants were fitted to the forces in 76 randomly displaced supercells, without the long-range forces of Born charges, for which the crystal's gap in r²SCAN+rVV10 is too narrow.", "The strongest bonds set the cubic forces' share, which says little of a loosely held atom.", "The carriers' medians are weighted by the heat that each mode carries, and that of the free path needn't be the product of the other two. These medians follow whichever modes still carry the heat, so more scattering can raise them.", "Branches are counted from the lowest at each wavevector.", "The phonons' mesh has 9,261 wavevectors, and a listed mode's share of the heat is that of all its equivalent wavevectors together. The modes nearest Γ also stand for the longer waves that the mesh misses, so their shares, and those of the lowest frequencies, depend on the mesh. The four-phonon rates are sampled at random, so the lifetime and share of a mode that is scattered mostly that way can be far off.", "Tunnelling between branches is in the conductivity, and is left out of the shares of the heat and of the medians.", "The grains' walls are taken to scatter every phonon.", "Po is taken as one isotope, and the defects that radioactive decay leaves in a real crystal, which lower its conductivity, are left out.", "Wavevectors q are in the reciprocal axes of the conventional cell.", "The vibrations are calculated without spin–orbit coupling, which can shift them with such heavy atoms.", "The remaining notes are on the crystal's structure and ground state.", "Nearly all the compounds of Po from which the hull is built are copies of like elements' compounds, so a missing competing phase is likelier than usual.", "Without spin–orbit coupling, the gap in r²SCAN+rVV10 of a compound of Pb, Bi or Po can be far wider than the real one, as it is in PbTe and Bi₂Te₃.", "With spin–orbit coupling a gap in r²SCAN+rVV10 is usually too narrow, so it needn't be nearer the real one than the gap without."], "caution": "Some of these results are doubtful; see the notes after them.", "structure": {"cell": {"a": 6.288}, "sites": [["Zn", "4a", 0, 0, 0], ["Po", "4c", 0.25, 0.25, 0.25]], "relaxed_in": "r²SCAN+rVV10", "starting_structure": "a measured one from the Crystallography Open Database"}, "values": {"conductivity_W_per_m_K": 11, "isotopically_pure_conductivity_W_per_m_K": 11, "conductivity_in_100_nm_grains_W_per_m_K": 4.1, "frequency_below_which_heat_is_carried_in_100_nm_grains_cm-1": {"50%": 37, "90%": 77}, "percent_of_heat_by_the_lowest_three_branches_in_100_nm_grains": 97, "lattice_thermal_diffusivity_mm2_per_s": 8.3, "isochoric_heat_capacity_MJ_per_m3_K": 1.3, "heat_carriers": {"median_free_path_nm": 230, "median_speed_km_per_s": 1.6, "median_lifetime_ps": 150, "percent_of_heat_capacity_that_carries_half_the_heat": 1.1}, "frequency_below_which_heat_is_carried_cm-1": {"50%": 27, "90%": 50}, "percent_of_heat_by_frequency_cm-1": {"0 to 10": 6, "10 to 20": 18, "20 to 30": 34, "30 to 40": 22, "40 to 50": 11, "50 to 60": 3, "60 to 70": 2, "over 70": 5}, "percent_of_heat_by_branch": {"1": 25, "2": 35, "3": 40, "4": 0, "5": 0, "6": 1}, "modes_that_carry_the_most_heat": [{"branch": 3, "at": "q = (1/7, 1/21, 1/21)", "equivalent_wavevectors": 24, "frequency_cm-1": 26, "speed_km_per_s": 3.1, "lifetime_ps": 350, "percent_of_heat": 6.9}, {"branch": 3, "at": "q = (1/21, 1/21, 1/21)", "equivalent_wavevectors": 8, "frequency_cm-1": 15, "speed_km_per_s": 3.3, "lifetime_ps": 470, "percent_of_heat": 5.1}, {"branch": 3, "at": "q = (2/21, 2/21, 0)", "equivalent_wavevectors": 12, "frequency_cm-1": 23, "speed_km_per_s": 3.1, "lifetime_ps": 410, "percent_of_heat": 4.3}, {"branch": 3, "at": "q = (2/21, 0, 0)", "equivalent_wavevectors": 6, "frequency_cm-1": 15, "speed_km_per_s": 2.9, "lifetime_ps": 410, "percent_of_heat": 2.3}, {"branch": 3, "at": "q = (1/7, 1/7, 1/21)", "equivalent_wavevectors": 24, "frequency_cm-1": 35, "speed_km_per_s": 3.0, "lifetime_ps": 120, "percent_of_heat": 2.0}, {"branch": 1, "at": "q = (1/21, 1/21, 1/21)", "equivalent_wavevectors": 8, "frequency_cm-1": 6, "speed_km_per_s": 1.4, "lifetime_ps": 1000, "percent_of_heat": 2.0}, {"branch": 2, "at": "q = (1/21, 1/21, 1/21)", "equivalent_wavevectors": 8, "frequency_cm-1": 6, "speed_km_per_s": 1.4, "lifetime_ps": 1000, "percent_of_heat": 2.0}, {"branch": 3, "at": "q = (2/21, 2/21, 2/21)", "equivalent_wavevectors": 8, "frequency_cm-1": 29, "speed_km_per_s": 3.2, "lifetime_ps": 280, "percent_of_heat": 2.0}], "heat_capacity_weighted_anharmonic_linewidth_percent_of_frequency": 0.96, "cubic_forces_at_classical_thermal_displacements_percent_of_harmonic": 23, "four_phonon_percent_of_heat_carrying_phonons_scattering": 44, "tunnelling_percent_of_conductivity": 1}, "ground_state": {"method": "r²SCAN+rVV10", "program": "dft", "energy_above_hull_meV_per_atom": 0, "magnetic_order": "none"}, "notes_on_the_results": {"notes": ["The conductivity would be 117% higher without four-phonon scattering, and unchanged in the relaxation-time approximation. The rise without four-phonon scattering is more than those collisions' share suggests, partly since it rests on modes with little other scattering, which are sampled coarsely.", "Our own correction for the longest sound waves, which phono3py's mesh samples poorly, gives 8% of the conductivity.", "By the fitted force constants, the lowest optical mode at Γ is 162 cm⁻¹, with 76% of its kinetic energy on Zn and 24% on Po; and the lowest mode of the waves that double the cell, at L, is 30 cm⁻¹, moving the atoms mostly across the wavevector, with 73% of its kinetic energy on Po and 27% on Zn. Under 40 cm⁻¹ the fit can be off by tens of cm⁻¹, and can hide a weak instability. A mode can be low because its atoms are heavy, so these shares needn't show which atom is held most loosely.", "A separate calculation of its harmonic spectrum, by frozen waves, found no imaginary mode at its own wavevectors."]}, "run_times": {"this_property": ["Drawing of randomly displaced supercells: 1 s on 4 vCPUs (Intel Xeon).", "r²SCAN+rVV10 single point, 52 runs: from 25 s (16 atoms, 36 k-points) to 2.0 min (24 atoms, 36 k-points) on 16 vCPUs, summing to 53 min.", "r²SCAN+rVV10 single point, 22 runs: from 5 s (22 atoms, 48 k-points) to 10 s (30 atoms, 4×4×4 k-mesh) on one H100 GPU, summing to 2.4 min.", "r²SCAN+rVV10 single point, 6 runs: from 2.1 min (24 atoms, 36 k-points) to 4.8 min (32 atoms, 16 k-points) on 4 vCPUs (Intel Xeon), summing to 20 min.", "phono3py and FourPhonon, phonon Boltzmann transport with three-phonon scattering and randomly sampled four-phonon processes, after a fit of force constants to given forces (2 atoms, 9,261 three-phonon q-points): 85 s on 16 vCPUs (Intel Xeon).", "Together these used 16 vCPU-hours and 2.4 min of an H100."]}}